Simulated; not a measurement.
{"formula": "Sr4RhTaO8", "space_group": "Cmmm", "property": "surface energy and band edges", "of": {"face": "(1 1 0)", "termination": "half a plane of Rh, with Sr at 0.74 Å beneath it as cut"}, "method": {"name": "r²SCAN on a slab, with HSE06 for the band edges that are marked so", "program": "dft", "known_error": "In our tests on ten faces, ionisation energies were on average 0.4 eV off in HSE06 and 0.8 in r²SCAN, and up to 1.1 and 1.7 too low (MgO), and seven faces' affinities 0.3 and 0.4 eV off on average, and up to 0.9 and 1.2; the surface energy is untested."}, "notes": ["The band edges are the crystal's own, and leave out the face's states in the gap.", "The cut leaves half of one plane on each side, and a face that ends in a whole plane can have very different values.", "The cut breaks 20.7 Sr–O (2.70 to 2.80 Å) and 7.8 Rh–O (2.00 to 2.09 Å) bonds per nm², for the two new faces together.", "The slab is bare and stoichiometric. A learned potential (PET-OMat) chose its cut and starting positions, from which r²SCAN relaxed it, with its middle held. A reconstruction may have been missed.", "The values leave out spin–orbit coupling.", "The remaining notes are on the crystal's structure and ground state.", "In our tests on compounds of Rh, Ir, Pd, Pt or Au with oxygen or a halogen, the gap in r²SCAN was typically 30 to 50% narrower than HSE06's, which may itself be too wide."], "caution": "Some of these results are doubtful; see the notes after them.", "structure": {"cell": {"a": 5.574, "b": 12.697, "c": 5.568}, "sites": [["Sr", "4i", 0, 0.3524, 0], ["Sr", "4j", 0, 0.1453, 0.5], ["Rh", "2a", 0, 0, 0], ["Ta", "2c", 0.5, 0, 0.5], ["O", "4i", 0, 0.1642, 0], ["O", "4j", 0, 0.34, 0.5], ["O", "8o", 0.2529, 0, 0.2539]], "relaxed_in": "r²SCAN", "starting_structure": "a guess, made by putting other elements into another crystal's structure, and relaxing or resizing it with learned potentials", "slab": {"atoms": 112, "thickness_A": 20.4, "surface_cell": {"a": 6.93, "b": 11.13, "gamma": 90.0}}}, "values": {"surface_energy_J_per_m2": 1.35, "ionisation_energy_eV": 3.72, "electron_affinity_eV": 1.79, "ionisation_energy_hse06_eV": 3.82, "electron_affinity_hse06_eV": 0.31, "gap_at_face_eV": 0.08, "empty_surface_states_below_conduction_bottom_eV": 1.86, "tensile_surface_stress_averaged_over_directions_N_per_m": 0.1, "outer_atoms_move_out_from_slab_middle_A": {"Rh": -0.42}}, "ground_state": {"method": "r²SCAN", "program": "dft", "energy_above_hull_meV_per_atom": 0, "magnetic_order": "none"}, "notes_on_the_results": {"notes": ["HSE06 changes the step in potential across the face by 0.8 eV, far more than usual, so its band edges are less sure."]}, "run_times": {"this_property": ["The learned potential PET-OMat, first guess at the structure, which DFT may not use (14 atoms): 8 s on 4 vCPUs (Intel Xeon).", "The learned potential PET-OMat, screening and relaxations of candidate slabs, 3 runs (at most 128 atoms): from 1.9 min (1 face) to 9.8 min (14 faces) on 16 vCPUs, summing to 15 min.", "r²SCAN relaxation in a fixed cell, 8 runs (cell with vacuum): from 15 s (28 atoms, 9 k-points, 4 steps) to 10 min (140 atoms, 20 k-points, 8 steps) on 16 vCPUs (Intel Xeon), summing to 31 min.", "r²SCAN single point, 4 runs: from 20 s (14 atoms, 4×4×4 k-mesh) to 2.1 min (42 atoms, 16 k-points, cell with vacuum) on 4 vCPUs (Intel Xeon), summing to 3.9 min.", "r²SCAN single point, 8 runs: from 31 s (84 atoms, 6 k-points, cell with vacuum) to 13 min (140 atoms, 35 k-points, cell with vacuum) on 16 vCPUs (Intel Xeon), summing to 29 min.", "r²SCAN single point with band energies, 3 runs (cell with vacuum): from 73 s (42 atoms, 16 k-points, bands at 28 k-points) to 12 min (140 atoms, 35 k-points, bands at 17 k-points) on 16 vCPUs (Intel Xeon), summing to 20 min.", "r²SCAN single point with band energies, 2 runs (14 atoms, bands at 1 k-point): 13 s (36 k-points) and 17 s (48 k-points) on 4 vCPUs (Intel Xeon).", "HSE06 single point with band energies (14 atoms, 48 k-points, bands at 3 k-points): 32 s on 16 vCPUs (Intel Xeon).", "HSE06 single point, 3 runs (cell with vacuum): from 41 s (28 atoms, 9 k-points) to 18 min (84 atoms, 6 k-points) on 16 vCPUs (Intel Xeon), summing to 29 min.", "Together these used 33 vCPU-hours.", "These runs were for 3 cuts of its faces together."]}}